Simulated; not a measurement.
{"formula": "FrNaS", "space_group": "P4/nmm", "property": "electric field gradients and quadrupole couplings", "method": {"name": "r²SCAN+rVV10", "program": "dft", "known_error": "In our tests on 74 crystals, 83 quadrupole couplings of various elements lay typically 10% from the measured ones, and within 25% four times in five, though small ones can be far off."}, "notes": ["The gradients are for atoms at rest. Vzz is the tensor's principal value of largest size. A coupling is the size of eQVzz/h, for the isotope's tabulated quadrupole moment Q (Stone, IAEA, INDC(NDS)-0833, 2021).", "We haven't compared a gradient at Fr with measurement, so the known error doesn't cover it.", "The values leave out spin–orbit coupling.", "The remaining notes are on the crystal's structure and ground state.", "Rough estimates, from structures that learned potentials relaxed, put some other structures of this formula higher, and DFT didn't calculate them.", "Nearly all the compounds of Fr from which the hull is built are copies of like elements' compounds, so a missing competing phase is likelier than usual.", "The gap in r²SCAN+rVV10 is typically 20 to 30% too narrow, by our tests."], "values": {"sites": {"Fr": {"Vzz_1e21_V_per_m2": 2.76, "asymmetry": 0.0}, "Na": {"Vzz_1e21_V_per_m2": 0.53, "asymmetry": 0.0, "Vzz_axis": "along c", "isotope": "23Na", "quadrupole_coupling_size_MHz": 1.32, "highest_NQR_line_MHz": 0.662}, "S": {"Vzz_1e21_V_per_m2": 0.47, "asymmetry": 0.0, "isotope": "33S", "quadrupole_coupling_size_MHz": 0.795, "highest_NQR_line_MHz": 0.398}}}, "structure": {"origin_choice": 2, "cell": {"a": 4.8, "c": 7.976}, "sites": [["Fr", "2c", 0.25, 0.25, 0.351], ["Na", "2a", 0.75, 0.25, 0], ["S", "2c", 0.25, 0.25, 0.8138]], "relaxed_in": "r²SCAN+rVV10", "starting_structure": "a guess, made by putting other elements into another crystal's structure, with its cell estimated from like compounds, by learned potentials and a fit to DFT's volumes"}, "ground_state": {"method": "r²SCAN+rVV10", "program": "dft", "energy_above_hull_meV_per_atom": 0, "magnetic_order": "none"}, "run_times": {"this_property": ["r²SCAN+rVV10 single point with electric field gradients (6 atoms, 192 k-points): 21 s on 4 vCPUs (Intel Xeon)."]}}